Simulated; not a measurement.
{"formula": "Zr2Ti4Au3N3", "space_group": "C2/c", "property": "orbital make-up of the electronic states", "method": {"name": "r²SCAN, with Löwdin's projections of the states", "program": "our DFT code", "known_error": "In our tests on 61 crystals, our DFT code and VASP agreed within 0.05 eV on a centre and 1 point on a share nine times in ten, but another choice of orbitals often changes a share by 10 to 60% of itself, and typically moves a centre by 0.1 eV, or by 0.3 for an early metal's d and 0.7 for a metal's p."}, "notes": ["Our DFT code projects the states on free atoms' orbitals, made orthogonal by Löwdin's method, and our own script averages over energy, so counts and shares are approximate.", "A shell's centre is the mean energy of the middle 80% of its filled states, over all its element's atoms, and its marks are the means around their 10% and 90% points. Its count includes its share of the bonds, so a formally empty shell has one too.", "What a shell has below the lowest energy that is counted, as in the 2s bands of N, O and F, is left out, so its count can be short.", "Energies are from the Fermi level, and states are counted down to −12 eV. A shell may have gaps between its marks, so its centre is a mean and needn't be a level. Weight in a distant band can pull a mark far out, and the centre too.", "Densities of states are of both spins, and are converged to about 5%, except beside narrow peaks and in dips. Those at the Fermi level are averaged over about 0.1 eV, so beside a steep edge they take in its tail.", "The rest of the states lies in shells that aren't named, such as most elements' outer s, or in no orbital, as between the atoms. Most metals' empty p shells aren't projected on, so their neighbours' counts and shares take in part of that weight.", "These states are calculated without spin–orbit coupling, which would split Au 5d."], "values": {"filled_shells": {"Zr 4d": {"electrons_per_atom": 2.8, "centre_eV": -2.83, "lower_mark_eV": -6.2, "upper_mark_eV": -0.4}, "Ti 3d": {"electrons_per_atom": 2.7, "centre_eV": -2.53, "lower_mark_eV": -6.0, "upper_mark_eV": -0.3}, "Au 5d": {"electrons_per_atom": 9.6, "centre_eV": -4.99, "lower_mark_eV": -6.3, "upper_mark_eV": -3.3}, "N 2p": {"electrons_per_atom": 4.1, "centre_eV": -5.36, "lower_mark_eV": -6.6, "upper_mark_eV": -4.3}}, "states_at_the_fermi_level_per_eV_per_atom": 0.52, "mean_states_per_eV_per_atom_in_ranges_from_the_fermi_level": {"−1.5 to 0 eV": 0.65, "−0.3 to 0 eV": 0.61, "0 to 0.3 eV": 0.5, "0 to 1.5 eV": 0.54}, "shares_at_the_fermi_level_percent": {"Ti 3d": 55, "Zr 4d": 18, "Au 5d": 6, "N 2p": 4, "the rest": 17}, "states_at_the_fermi_level_per_eV_per_atom_of_its_element": {"Zr 4d": 0.56, "Ti 3d": 0.84, "Au 5d": 0.13, "N 2p": 0.081}}, "structure": {"cell": {"a": 9.397, "b": 5.425, "c": 13.786, "beta": 103.23}, "sites": [["Zr", "8f", 0.0459, 0.0817, 0.8949], ["Ti", "8f", 0.1092, 0.4107, 0.0782], ["Ti", "8f", 0.227, 0.4195, 0.4219], ["Au", "4e", 0, 0.5045, 0.25], ["Au", "8f", 0.2061, 0.1233, 0.2507], ["N", "4c", 0.25, 0.25, 0], ["N", "8f", 0.0842, 0.2523, 0.4999]], "relaxed_in": "r²SCAN", "starting_structure": "a calculated one from the Open Quantum Materials Database"}, "ground_state": {"method": "r²SCAN", "program": "our DFT code", "energy_above_hull_meV_per_atom": 72, "magnetic_order": "none"}, "notes_on_the_results": {"notes": ["Within 1.5 eV of the Fermi level the density of states, per eV and atom and averaged over about 0.1 eV, is highest (0.85) at −1.20 eV. It stays above half of that from −1.63 to −0.83 eV, which reaches beyond those 1.5 eV. Within 1.5 eV of the Fermi level it is lowest (0.42) at −0.80 eV."]}, "run_times": {"this_property": ["Our DFT code, r²SCAN single point with density of states (24 atoms, 8×8×8 k-mesh, 14×14×14 k-mesh for the density of states): 7.0 min on 16 vCPUs (Intel Xeon)."]}}